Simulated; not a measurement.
{"formula": "Mg5Ag", "space_group": "R32", "property": "relaxed structure and formation energy", "method": {"name": "r²SCAN", "program": "dft", "known_error": "On alloys and other crystals with few anions or none in our tests, it missed measured formation enthalpies by 0.05 eV per atom and volumes by 1.5% on average. Its competing phases and elements may have used any of our builds. Put on one zero, their energies agreed within 0.13 meV per atom in nine of ten, but about one magnetic run in fifty ended in another state."}, "notes": ["A learned potential took the relaxation's first steps, and DFT finished it. No distortion of lower symmetry was looked for, except any that an order of spins or orbitals brings, so the crystal may be unstable against one.", "The hull is built from a list of measured and predicted phases of these elements, in the same method. Most of those were relaxed by a learned potential and then loosely by DFT, which in a few left the potential's cell as it was.", "In our tests the cohesive energies of 22 transition metals missed by 0.4 eV per atom on average, and a compound carries its elements' errors in proportion.", "The states at the Fermi level are averaged over about 0.1 eV.", "A label such as Mg1 counts that element's sites, in the structure's order.", "The formation energy is relative to hcp Mg and fcc Ag.", "The relaxed crystal is itself among the listed phases, one from the Materials Project."], "structure": {"cell": {"a": 5.373, "c": 14.881}, "sites": [["Mg", "6c", 0, 0, 0.1646], ["Mg", "9d", 0.6574, 0, 0], ["Ag", "3b", 0, 0, 0.5]], "relaxed_in": "r²SCAN", "before_relaxation": {"source": "a calculated one from the Alexandria database", "space_group": "R32", "cell": {"a": 5.382, "c": 15.131}, "sites": [["Mg", "6c", 0, 0, 0.1655], ["Mg", "9d", 0.6588, 0, 0], ["Ag", "3b", 0, 0, 0.5]]}}, "values": {"formation_energy_eV_per_atom": -0.055, "energy_above_hull_meV_per_atom": 37, "cohesive_energy_eV_per_atom": 1.96, "band_gap_eV": 0.0, "states_at_fermi_level_per_eV_per_atom": 0.26, "unenhanced_sommerfeld_coefficient_mJ_per_K2_per_mol_of_atoms": 0.62, "density_g_per_cm3": 3.07, "volume_Å3_per_atom": 20.67, "magnetic_order": "none", "dimensions_of_bonding": 3, "is_polar": false, "nearest_neighbours_Å": {"Mg–Ag": 3.04, "Mg–Mg": 3.06}, "neighbours": {"Mg1": "9 Mg (3 at 3.06, 3 at 3.07 and 3 at 3.10 Å) and 3 Ag at 3.10 Å [anticuboctahedron]", "Mg2": "2 Ag at 3.04 Å and 10 Mg (6 at 3.06, 2 at 3.07 and 2 at 3.19 Å) [anticuboctahedron]", "Ag": "12 Mg (6 at 3.04 and 6 at 3.10 Å) [anticuboctahedron]"}, "lowest_mixture_of_other_formulas": [{"formula": "Mg26Ag7", "space_group": "Fm-3", "share_of_atoms": 0.786, "formation_energy_eV_per_atom": -0.117, "structure_is_from": "the Materials Project"}, {"formula": "Mg", "share_of_atoms": 0.214}], "energy_above_that_mixture_meV_per_atom": 37}, "notes_on_the_results": {"notes": ["Another structure of this formula, one from the Materials Project in space group P-62m, lies 7 meV per atom below the crystal. That structure has a formation energy of −0.062 eV per atom and 20.6 Å³ per atom, and is listed with 6 atoms in its primitive cell. On its own mesh of k-points, that structure's gap is zero in r²SCAN.", "No moments survive from a start with parallel spins."]}, "run_times": {"relaxation_and_ground_state": ["The learned potential PET-MAD, first guess at the structure, which DFT may not use (6 atoms): 14 s on 4 vCPUs (Intel Xeon).", "r²SCAN single point, 4 runs (6 atoms): from 8 s (320 k-points, light settings) to 21 s (320 k-points, spin-polarised, light settings) on 4 vCPUs (Intel Xeon), summing to 67 s.", "r²SCAN relaxation (6 atoms, 7×7×7 k-mesh, 9 steps): 38 s on 4 vCPUs (Intel Xeon).", "r²SCAN relaxation (6 atoms, 9×9×9 k-mesh, 5 steps): 15 s on 16 vCPUs (Intel Xeon).", "r²SCAN single point with band energies (6 atoms, 432 k-points, bands at 189 k-points): 32 s on 4 vCPUs (Intel Xeon).", "Together these used 14 vCPU-minutes."]}}